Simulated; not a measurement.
{"formula": "Rb2Ga3", "space_group": "I4/mmm", "property": "Bader charges", "method": {"name": "r²SCAN, with Bader's analysis of the density", "program": "our DFT code", "known_error": "In our tests on over 100 crystals, our DFT code's and VASP's mean charges of an element differed by 0.01 e in the median, and by about 0.3 e at most, in perchlorates, where our DFT code's match a calculation with all the electrons."}, "notes": ["Sites are numbered by element in the order of the structure's list, and are given only where an element's atoms differ by 0.05 e or more.", "A Bader charge is not an oxidation state: in a salt it's usually smaller, and in an alloy it also counts how the atoms share the space.", "Our own script averages the atoms' charges, and gives any maximum of the density on a bond between two like atoms of a non-metal or metalloid to those atoms."], "caution": "The crystal's structure or ground state is in some doubt; see the notes after the results.", "structure": {"cell": {"a": 6.167, "c": 15.518}, "sites": [["Rb", "4d", 0, 0.5, 0.25], ["Rb", "4e", 0, 0, 0.3901], ["Ga", "4e", 0, 0, 0.1311], ["Ga", "8i", 0.2931, 0, 0]], "relaxed_in": "r²SCAN", "starting_structure": "a calculated one, made by putting other elements into a structure from the Materials Project or the Crystallography Open Database and relaxing it with the learned potential PET-OMat"}, "values": {"mean_charges_e": {"Rb": 0.7, "Ga": -0.47}, "charges_of_unlike_sites_e": {"Ga1": -0.65, "Ga2": -0.37}, "mean_basin_volumes_Å3": {"Rb": 29.6, "Ga": 29.5}}, "ground_state": {"method": "r²SCAN", "program": "our DFT code", "energy_above_hull_meV_per_atom": 0, "magnetic_order": "none"}, "notes_on_the_results": {"notes": ["The remaining notes are on the crystal's structure and ground state.", "In r²SCAN, a gap as narrow as this crystal's is often half the real one, or less."]}, "run_times": {"this_property": ["Our DFT code, r²SCAN single point with Bader charges (10 atoms, 147 k-points): 25 s on 4 vCPUs (Intel Xeon)."]}}